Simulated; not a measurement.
{"title": "Hydrogen abstraction by a radical, on β-Si₃N₄(0001) with 6.0 NH₂ and 6.0 NH per nm²: first SiH₃(NiPr₂) binds at N–H and loses NiPr₂ as HNiPr₂; and in this step the radical NH₂ takes a hydrogen from the grafted group's central atom", "sort": "hydrogen abstraction by a radical", "process": "Steps of this sort occur in a plasma's half-cycle of atomic layer deposition. These molecules and this surface are one of many combinations that were calculated for comparison, and need not be a working process.", "equation": "N–SiH₃* + NH₂ → N–SiH₂* + NH₃", "notation": "A star marks what is bound to the surface. The atoms before a grafted atom count the surface's hydrogens that its ligands have taken, and it may be bonded to more. NiPr₂ is diisopropylamido.", "surface": "β-Si₃N₄(0001) with 6.0 NH₂ and 6.0 NH per nm², carrying the product of N–H* + SiH₃(NiPr₂) → N–SiH₃* + HNiPr₂. Its Si atom is bonded to one NH of the face's own", "molecules": ["SiH₃(NiPr₂), (diisopropylamino)silane (DIPAS)", "NH₂, amino radical"], "series": [{"series": "on several surfaces: first SiH₃(NiPr₂) binds at X–H and loses NiPr₂ as HNiPr₂; and in this step the radical NH₂ takes a hydrogen from the grafted group's central atom", "what_changes": "the surface", "here": "β-Si₃N₄(0001) with 6.0 NH₂ and 6.0 NH per nm²"}, {"series": "on β-Si₃N₄(0001) with 6.0 NH₂ and 6.0 NH per nm²: first SiH₃(NiPr₂) binds at N–H and loses NiPr₂ as HNiPr₂; and in this step the radical R takes a hydrogen from the grafted group's central atom", "what_changes": "the radical R", "here": "NH₂"}], "method": {"slab": "The slab was cut from the bulk crystal, with five atomic planes. Its lowest layers are held at the bulk's places, and their cut bonds are capped with H. Its top was annealed with the learned potential PET-MAD-S 1.6, and r²SCAN+rVV10 then chose among several forms. The cell has r²SCAN+rVV10's own lattice constants. The crystal's own narrow channels run straight through the slab, to its held back. For this record DFT relaxed all but the 60 held atoms of the slab's 162 (Si₄₆N₆₉H₄₇), in a periodic cell of 13.16 by 13.16 Å at 120° (1.50 nm²) that is 25 Å high. Any DFT that went into making the slab beforehand, as for its lattice constants, was done in our DFT code, another plane-wave PAW code.", "dft": "Plane-wave PAW DFT in VASP 6.6.1, with a cutoff of 500 eV, the Γ point alone, Gaussian smearing of 0.01 eV and a dipole correction. Each gas is one molecule in a box, at the same cutoff. The PAW datasets are VASP's H_GW, N_GW_new and Si, whose projectors are applied in real space on slabs. Structures were converged on r²SCAN+rVV10's own forces, to 0.03 eV/Å unless a doubt says otherwise, by our optimiser, in which a learned potential only chooses the next point. Each energy is then a single point from a fresh start, with its total moment held at a whole number. Where a closed shell on a slab had orbitals that polarise easily, or a narrow gap, a start with opposed moments was tried too, and a triplet if that won, if the gap was narrow or, in r²SCAN+rVV10, if one atom had filled and empty levels close together. A molecule with a small gap was tried at other total moments. Other methods began from r²SCAN+rVV10's moments, and on a slab kept an open shell's total. The lowest state is given, and that search can miss a lower one. The values in HSE06-D3(BJ), rev-vdW-DF2 and RPBE are such single points on r²SCAN+rVV10's structures, and not those methods' own minima or saddles. RPBE has no dispersion term, so can put a state that dispersion binds, as it does a large adsorbed molecule, far too high. Short launches in RPBE start each run, seed its spins, and print the charges of r²SCAN+rVV10's orbitals, which they then hold still. Their energies and forces, of which VASP can warn, aren't used.", "search": "The radical was set down by rule at the 2 most open sites, and the path was sought in DFT from there, with no wider search. Each saddle has a negative curvature in DFT, and was followed down on both sides. Another path, or another reaction altogether, may exist.", "clusters": "A value “on a cluster” is the slab's in HSE06-D3(BJ), plus the named method's less HSE06-D3(BJ)'s on H7N2Si, which is cut from each structure around the reacting atoms, with H on its 1 cut bonds. A gas is its own cluster. Those runs are PySCF's, all-electron and scalar-relativistic (X2C), with density fitting and no counterpoise correction. The functionals are in x2c-TZVPPall with added diffuse functions, and the VV10 and rVV10 terms are evaluated on densities that were converged without them. CCSD(T) is on restricted Hartree–Fock orbitals in x2c-TZVPPall, with a frozen core, and without the empty natural orbitals that MP2 and HSE06 hardly fill. MP2 adds those orbitals and the step to x2c-QZVPPall with diffuse functions, without extrapolating. Whatever the cluster leaves out, such as most of a molecule's binding by dispersion, stays the hybrid's. As a test of the cut, the change from r²SCAN+rVV10 to HSE06-D3(BJ) in the reaction energy differs by 0.03 eV between cluster and slab, or 3% of that value. In six other cases, ωB97M-V's values on a cluster lay a mean 0.07 eV (6%) from its values on the whole slab in our DFT code, mostly binding more, and 0.19 eV (25%) for one adsorption.", "zero_point_terms": "They are harmonic, from the vibrations of 9 atoms at and around the reacting bonds, with all the others held. Each is for r²SCAN+rVV10's own states, and needn't suit a method whose value is between others. DFT's are from central differences of 0.03 Å, which soften the turning of an X–H, so that a free H₂'s or HF's reads up to about 200i cm⁻¹. "}, "known_errors": ["This sort of step hasn't been checked against measurements. Where 17 of our saddles' energies from the gas were set against experiments, mostly for small molecules on silicon and metals, r²SCAN+rVV10 was off by 0.38 eV on average (70% of their mean size), and too low in 16. On the same structures the error was 0.30 eV (55%) in rev-vdW-DF2, 0.28 eV (51%) in RPBE. These checks, and any counts of repeated searches, are from calculations in our DFT code, another code. On our DFT code's structures for 81 cases, VASP's barriers and energies differed from that code's by a mean 0.016 eV in r²SCAN+rVV10 (1.4% of their mean size), by 0.009 eV or less in HSE06-D3(BJ) and RPBE (under 1%), and by 0.031 eV in rev-vdW-DF2 (3%). In the 38 quickest of 64 cases that were repeated whole, r²SCAN+rVV10's values differed by a median 0.013 eV (1%). But three of those searches ended with another path or site, and had values up to fourfold, or 1.5 eV, apart.", "In our DFT code, a finer k-mesh moved barriers and reaction energies by under 0.01 eV on average (under 1%), and by 0.17 eV at most.", "Energies are electronic ones, extrapolated to no smearing, with no zero-point, thermal or entropy terms and no spin–orbit coupling. They hold for this slab and coverage, and the slab's size wasn't varied for this case."], "reacting_bonds": {"site_and_mechanism": "from a SiH₃ bonded to one N", "bonds_to_form": ["N163–H162"], "bonds_to_break": ["Si159–H162"]}, "outcome": "One saddle was found on the path. The path's largest rise is from the path's end to the products apart.", "values": [{"quantity": "barrier", "definition": "The energy of the saddle less that of the path's start.", "eV": {"r²SCAN+rVV10": 0.01, "CCSD(T) on a cluster": 0.13, "HSE06-D3(BJ)": 0.03, "rev-vdW-DF2": -0.06, "RPBE": -0.02, "ωB97M-V on a cluster": 0.1}, "agreement": "The slab's 3 methods with dispersion lie on both sides of zero, and span 0.09 eV.", "zero_point_term_to_add_eV": {"r²SCAN+rVV10": 0.0}}, {"quantity": "saddle's energy from the gas", "definition": "The energy of the saddle less that of the reactants apart. It's negative where the saddle lies below the gas's level.", "eV": {"r²SCAN+rVV10": -0.15, "CCSD(T) on a cluster": 0.05, "HSE06-D3(BJ)": -0.1, "rev-vdW-DF2": -0.25, "RPBE": 0.0, "ωB97M-V on a cluster": 0.01}, "agreement": "The slab's 3 methods with dispersion agree on the sign, and span 0.15 eV, or 100% of r²SCAN+rVV10's value. CCSD(T) on a cluster has the opposite sign to r²SCAN+rVV10.", "zero_point_term_to_add_eV": {"r²SCAN+rVV10": 0.05}}, {"quantity": "reverse barrier", "definition": "The energy of the saddle less that of the path's end.", "eV": {"r²SCAN+rVV10": 0.94, "CCSD(T) on a cluster": 1.04, "HSE06-D3(BJ)": 1.06, "rev-vdW-DF2": 0.96, "RPBE": 0.99, "ωB97M-V on a cluster": 1.02}, "agreement": "The slab's 3 methods with dispersion span 0.12 eV, or 13% of r²SCAN+rVV10's value.", "zero_point_term_to_add_eV": {"r²SCAN+rVV10": -0.14}}, {"quantity": "largest rise", "definition": "Each method's own largest rise from one state to a later one, between the reactants and the products, among the states that it calculated. In r²SCAN+rVV10 it's from the path's end to the products apart.", "eV": {"r²SCAN+rVV10": 0.22, "CCSD(T) on a cluster": 0.16, "HSE06-D3(BJ)": 0.2, "rev-vdW-DF2": 0.19, "RPBE": 0.02, "ωB97M-V on a cluster": 0.16}, "agreement": "The slab's 3 methods with dispersion span 0.03 eV, or 14% of r²SCAN+rVV10's value.", "zero_point_term_to_add_eV": {"r²SCAN+rVV10": -0.04}}, {"quantity": "adsorption energy", "definition": "The energy of the path's start less that of the reactants apart. It's negative where the gas binds, before it reacts. That state is only where the aimed path led, and no other place was searched.", "eV": {"r²SCAN+rVV10": -0.16, "CCSD(T) on a cluster": -0.08, "HSE06-D3(BJ)": -0.13, "rev-vdW-DF2": -0.19, "RPBE": 0.02, "ωB97M-V on a cluster": -0.1}, "agreement": "The slab's 3 methods with dispersion agree on the sign, and span 0.06 eV, or 38% of r²SCAN+rVV10's value.", "zero_point_term_to_add_eV": {"r²SCAN+rVV10": 0.05}}, {"quantity": "reaction energy", "definition": "The energy of the products apart less that of the reactants apart. It's negative where the step releases energy. The surface after was relaxed from this path's end, and may not be in its lowest form.", "eV": {"r²SCAN+rVV10": -0.88, "CCSD(T) on a cluster": -0.82, "HSE06-D3(BJ)": -0.96, "rev-vdW-DF2": -1.03, "RPBE": -1.01, "ωB97M-V on a cluster": -0.85}, "agreement": "The slab's 3 methods with dispersion agree on the sign, and span 0.15 eV, or 17% of r²SCAN+rVV10's value. RPBE, without dispersion, has the same sign as r²SCAN+rVV10.", "zero_point_term_to_add_eV": {"r²SCAN+rVV10": 0.15}}, {"quantity": "reaction energy before anything leaves", "definition": "The energy of the path's end less that of the reactants apart.", "eV": {"r²SCAN+rVV10": -1.09, "CCSD(T) on a cluster": -0.99, "HSE06-D3(BJ)": -1.16, "rev-vdW-DF2": -1.22, "RPBE": -0.99, "ωB97M-V on a cluster": -1.01}, "agreement": "The slab's 3 methods with dispersion agree on the sign, and span 0.13 eV, or 12% of r²SCAN+rVV10's value. RPBE, without dispersion, has the same sign as r²SCAN+rVV10.", "zero_point_term_to_add_eV": {"r²SCAN+rVV10": 0.19}}, {"quantity": "desorption energy of what leaves", "definition": "The energy of the products apart less that of the path's end. It includes the surface's relaxation afterwards, and no barrier to it was searched for.", "eV": {"r²SCAN+rVV10": 0.22, "CCSD(T) on a cluster": 0.16, "HSE06-D3(BJ)": 0.2, "rev-vdW-DF2": 0.19, "RPBE": -0.02, "ωB97M-V on a cluster": 0.16}, "agreement": "The slab's 3 methods with dispersion agree on the sign, and span 0.03 eV, or 14% of r²SCAN+rVV10's value.", "zero_point_term_to_add_eV": {"r²SCAN+rVV10": -0.04}}], "rate_constants": {"about": "log₁₀ of rates in s⁻¹ over one saddle at one site, by harmonic transition-state theory. Each takes its method's energies, and r²SCAN+rVV10's quantum vibrations of the atoms that the zero-point terms cover, with those under 50 cm⁻¹ raised to that. The spread is that of the methods with dispersion. It isn't the whole error, since tunnelling, other paths, anharmonic motion and the other atoms' entropy are left out. None is given where a barrier is too low for the theory, or from a molecule that the method binds by under 3kT. They haven't been checked against measurements, and aren't rates of growth or etching.", "tables": [{"of": "From the gas over the saddle. It's for a free site and an ideal gas at 1 Torr, and holds while adsorbed molecules mostly desorb again. None is given where they would mostly fill the site.", "rates": [{"celsius": 100, "log10_per_second": {"r²SCAN+rVV10": 4.5, "CCSD(T) on a cluster": 1.8, "HSE06-D3(BJ)": 3.8, "rev-vdW-DF2": null, "RPBE": 2.4, "ωB97M-V on a cluster": 2.4}}, {"celsius": 200, "log10_per_second": {"r²SCAN+rVV10": 4.2, "CCSD(T) on a cluster": 2.1, "HSE06-D3(BJ)": 3.7, "rev-vdW-DF2": null, "RPBE": 2.6, "ωB97M-V on a cluster": 2.6}}, {"celsius": 300, "log10_per_second": {"r²SCAN+rVV10": 4.1, "CCSD(T) on a cluster": 2.4, "HSE06-D3(BJ)": 3.7, "rev-vdW-DF2": 5.0, "RPBE": 2.7, "ωB97M-V on a cluster": 2.7}, "spread_in_decades": 2.6}, {"celsius": 400, "log10_per_second": {"r²SCAN+rVV10": 4.0, "CCSD(T) on a cluster": 2.5, "HSE06-D3(BJ)": 3.6, "rev-vdW-DF2": 4.8, "RPBE": 2.9, "ωB97M-V on a cluster": 2.8}, "spread_in_decades": 2.3}]}, {"of": "Backwards from the path's end over the saddle. The molecule can desorb instead, so this doesn't rank gases by how readily they react.", "rates": [{"celsius": 100, "log10_per_second": {"r²SCAN+rVV10": 1.0, "CCSD(T) on a cluster": -0.2, "HSE06-D3(BJ)": -0.5, "rev-vdW-DF2": 0.8, "RPBE": null, "ωB97M-V on a cluster": 0.0}, "spread_in_decades": 1.5}, {"celsius": 200, "log10_per_second": {"r²SCAN+rVV10": 3.3, "CCSD(T) on a cluster": 2.3, "HSE06-D3(BJ)": 2.1, "rev-vdW-DF2": 3.1, "RPBE": null, "ωB97M-V on a cluster": null}}, {"celsius": 300, "log10_per_second": {"r²SCAN+rVV10": 4.8, "CCSD(T) on a cluster": null, "HSE06-D3(BJ)": 3.7, "rev-vdW-DF2": null, "RPBE": null, "ωB97M-V on a cluster": null}}, {"celsius": 400, "log10_per_second": {"r²SCAN+rVV10": 5.8, "CCSD(T) on a cluster": null, "HSE06-D3(BJ)": null, "rev-vdW-DF2": null, "RPBE": null, "ωB97M-V on a cluster": null}}]}]}, "notes": ["A separate search over sites and conformers found no product of this equation alone that lies more than 0.05 eV below this path's.", "HSE06-D3(BJ)'s exact exchange is on VASP's coarser grid (PRECFOCK = Fast). "], "states": {"about": "All of these are r²SCAN+rVV10's, unless a key names another method. An atom's number is its place in the cell, and a bonded neighbour is any atom within about 1.3 times the sum of the covalent radii, which at a saddle can be a mere contact. Energies count from the surface before the step, with any arriving gas far away. An imaginary wavenumber is from DFT's curvature along a direction that the optimiser's model gave, so its size is roughly a lower limit. Stiff vibrations are the harmonic ones above 1300 cm⁻¹, of the atoms around the reacting bonds alone. An atom's moment is that within its Voronoi cell. A slab's gap and edges are those of the whole thin slab at its k-points, surface states and underside included, so they aren't the material's own. Where a molecule has no bound empty level, its LUMO is a state of its box. The dipole is the whole cell's, and is positive where its positive end is on top. Bader's charges are from VASP's smooth valence density, in basins that critic2 found, and in tests lay up to 0.23 e from those of our DFT code (about 6% of Si's, and 10% of H's). ", "in_order": [{"state": "the surface before the step", "is": "a minimum", "lengths_Å": {"Si159–H162": 1.49}, "stiff_vibrations_per_cm": [2157, 2178, 2205, 3407], "bonded_neighbours_Å": {"Si159": "H160 1.49, H161 1.49, H162 1.49, N134 1.71", "H162": "Si159 1.49"}, "bader_charges_e": {"Si159": 2.75, "H162": -0.67}, "gap_eV": {"r²SCAN+rVV10": 3.89, "HSE06-D3(BJ)": 4.34}, "band_edges_from_the_vacuum_eV": {"r²SCAN+rVV10": {"highest_filled": -4.54, "lowest_empty": -0.65}, "HSE06-D3(BJ)": {"highest_filled": -5.14, "lowest_empty": -0.81}}, "dipole_e_Å": 0.51}, {"state": "the arriving gas", "is": "a molecule of NH₂", "stiff_vibrations_per_cm": [1527, 3339, 3430], "bonded_neighbours_Å": {"N163": "H164 1.03, H165 1.03"}, "bader_charges_e": {"N163": -0.76}, "moments_muB": {"molecule": 1.0, "N163": 0.86}, "homo_lumo_gap_eV": {"r²SCAN+rVV10": 3.94, "HSE06-D3(BJ)": 5.16}}, {"state": "the path's start", "is": "a minimum", "energy_eV": -0.16, "lengths_Å": {"N163–H162": 2.25, "Si159–H162": 1.5}, "stiff_vibrations_per_cm": [1523, 2054, 2172, 2197, 3342, 3386, 3432], "bonded_neighbours_Å": {"Si159": "H160 1.49, H161 1.49, H162 1.50, N134 1.70", "H162": "Si159 1.50", "N163": "H165 1.03, H164 1.03"}, "bader_charges_e": {"Si159": 2.74, "H162": -0.64, "N163": -0.83, "sum over the atoms from the gas": -0.04}, "moments_muB": {"cell": 1.0, "N163": 0.8}, "gap_eV": {"r²SCAN+rVV10": 0.89, "HSE06-D3(BJ)": 1.83}, "dipole_e_Å": 0.73}, {"state": "the saddle", "is": "a saddle", "energy_eV": -0.15, "lengths_Å": {"N163–H162": 1.78, "Si159–H162": 1.54}, "angles_deg": {"Si159–H162–N163": 162}, "stiff_vibrations_per_cm": [1519, 1600, 2175, 2195, 3344, 3351, 3436], "bonded_neighbours_Å": {"Si159": "H160 1.49, H161 1.49, H162 1.54, N134 1.70", "H162": "Si159 1.54", "N163": "H165 1.03, H164 1.03"}, "bader_charges_e": {"Si159": 2.7, "H162": -0.54, "N163": -0.88}, "moments_muB": {"cell": 1.0, "N163": 0.68}, "gap_eV": {"r²SCAN+rVV10": 1.28, "HSE06-D3(BJ)": 2.2}, "dipole_e_Å": 0.68}, {"state": "the path's end", "is": "a minimum", "energy_eV": -1.09, "lengths_Å": {"N163–H162": 1.02, "Si159–H162": 2.96}, "stiff_vibrations_per_cm": [1654, 1657, 2122, 2161, 3347, 3378, 3507, 3556], "bonded_neighbours_Å": {"Si159": "H160 1.49, H161 1.50, N134 1.70", "H162": "N163 1.02", "N163": "H164 1.02, H165 1.02, H162 1.02"}, "bader_charges_e": {"Si159": 2.03, "H162": 0.41, "N163": -1.26}, "moments_muB": {"cell": 1.0, "Si159": 0.5, "N134": 0.13}, "gap_eV": {"r²SCAN+rVV10": 2.06, "HSE06-D3(BJ)": 2.6}, "dipole_e_Å": 0.65}, {"state": "the surface after the step", "is": "a minimum", "stiff_vibrations_per_cm": [2119, 2158, 3373], "bonded_neighbours_Å": {"Si159": "H160 1.49, H161 1.50, N134 1.71"}, "bader_charges_e": {"Si159": 2.02}, "moments_muB": {"cell": 1.0, "Si159": 0.58, "N134": 0.12}, "gap_eV": {"r²SCAN+rVV10": 2.13, "HSE06-D3(BJ)": 2.68}, "band_edges_from_the_vacuum_eV": {"r²SCAN+rVV10": {"highest_filled": -4.3, "lowest_empty": -2.17}, "HSE06-D3(BJ)": {"highest_filled": -4.69, "lowest_empty": -2.01}}, "dipole_e_Å": 0.46}, {"state": "the leaving gas", "is": "a molecule of NH₃", "lengths_Å": {"N163–H162": 1.01}, "stiff_vibrations_per_cm": [1661, 1663, 3446, 3567, 3569], "bonded_neighbours_Å": {"H162": "N163 1.01", "N163": "H165 1.01, H164 1.01, H162 1.01"}, "bader_charges_e": {"H162": 0.4, "N163": -1.2}, "homo_lumo_gap_eV": {"r²SCAN+rVV10": 6.21, "HSE06-D3(BJ)": 6.75}}]}, "structures": {"about": "Positions in Å of the reacting groups and the atoms that hold them, with the vacuum along +z. The slab is periodic in its plane, so two bonded atoms may be printed a cell apart. The minima and saddles are r²SCAN+rVV10's.", "the path's start": "N134 1.97 8.93 14.43; Si159 2.36 9.52 15.98; H160 2.23 8.42 16.97; H161 1.51 10.65 16.43; H162 3.77 10.03 16.09; N163 5.74 10.72 16.94; H164 5.20 11.39 17.50; H165 5.65 9.85 17.48", "the saddle": "N134 1.96 8.93 14.43; Si159 2.32 9.49 15.99; H160 2.12 8.40 16.98; H161 1.52 10.67 16.40; H162 3.79 9.94 16.16; N163 5.35 10.37 16.91; H164 4.91 11.06 17.53; H165 5.34 9.51 17.47", "the path's end": "N134 1.94 8.94 14.44; Si159 2.47 9.51 15.96; H160 2.20 8.48 17.01; H161 1.81 10.79 16.34; H162 5.15 10.60 16.60; N163 6.03 11.05 16.86; H164 5.80 12.00 17.13; H165 6.34 10.58 17.71"}, "run_times": ["search for the lowest product with the learned potential PET-MAD and D3(BJ), 2 runs (165 to 184 atoms): 362 to 1,353 s each on 16 vCPUs (AMD EPYC).", "first guesses at the step's saddles with the learned potential PET-MAD and D3(BJ) (184 atoms): 574 s on 16 vCPUs (Intel Xeon).", "relaxations with a learned potential, and not DFT (162 atoms): 45 s on one shared H100.", "checks of the proposed structures with the learned potential PET-MAD and D3(BJ) (184 atoms): 131 s on 8 vCPUs (AMD EPYC).", "single points of a molecule or a capped cluster in HSE06-D3(BJ), ωB97M-V, r²SCAN+rVV10, in a triple-zeta basis, in PySCF, 7 runs (3 to 10 atoms): 8 to 83 s each on 8 vCPUs (AMD EPYC, Intel Xeon).", "CCSD(T) of a molecule or a capped cluster in a triple-zeta basis, with MP2 in a quadruple-zeta one, in PySCF, 7 runs (3 to 10 atoms): 6 to 79 s each on 8 vCPUs (AMD EPYC, Intel Xeon)."]}